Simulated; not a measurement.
{"formula": "VFe14Ge", "space_group": "Cmmm", "property": "magnetocrystalline anisotropy and orbital moments", "method": {"name": "r²SCAN with spin–orbit coupling, in the projected form, by second variation, summed by tetrahedra, without the spins' canting", "program": "dft", "known_error": "On 20 ferromagnetic metals in our tests, given their measured structures and orders, it had the measured easy direction for 16 and the anisotropy constant within a factor of two for 10, but another order can reverse its sign. r²SCAN has no unique form for spins that can tilt. On 60 random magnets with small cells, in the DFT code but with smearing, older PAW data and coarser k-meshes, the spin–orbit part in its multicollinear form, which we trust less, differed from the projected form's by a median of 21%, and had the other sign for 6."}, "notes": ["In the calculated order, spins are parallel out to 2.47 Å, and opposed in all of the Fe3–V pairs at 2.49 Å and in none of the Fe5–Fe6 pairs at 2.49 Å. An element's sites are numbered as they come in the structure. The real crystal's pattern can be another.", "The anisotropy field is 2K/M, the magnetic hardness is √(K/μ₀M²), and the bound on the energy product is for a coercivity as large as that field.", "The anisotropy is for 0 K, and includes the dipolar energy. We haven't tested the orbital moments against measurements.", "The remaining notes are on the crystal's structure and ground state.", "r²SCAN puts the magnetic metals Cr, Fe and Co too low in energy beside many of their compounds, so one that has been made can seem unstable, most of all where that element is among its competing phases.", "r²SCAN can give a metal moments that are too large, or that the real one lacks, and can choose the wrong order."], "values": {"anisotropy_constant_MJ_per_m3": 0.26, "anisotropy_energy_meV_per_magnetic_atom": 0.021, "easy_axis": "c", "hard_axis": "b", "direction_is_clear_of_the_k_point_error": true, "anisotropy_field_T": 0.31, "magnetic_hardness_parameter": 0.28, "bound_on_the_energy_product_kJ_per_m3": 439, "spin_magnetisation_T": 2.07, "orbital_moments_μB": {"spins along c": {"V": -0.026, "Fe1": 0.049, "Fe2": 0.048, "Fe3": 0.048, "Fe4": 0.051, "Fe5": 0.051, "Fe6": 0.052}, "spins along a": {"V": -0.026, "Fe1": 0.051, "Fe2": 0.05, "Fe3": 0.051, "Fe4": 0.05, "Fe5": 0.049, "Fe6": 0.05}}}, "structure": {"cell": {"a": 5.797, "b": 8.104, "c": 8.113}, "sites": [["V", "2a", 0, 0, 0], ["Fe", "2c", 0.5, 0, 0.5], ["Fe", "2d", 0, 0, 0.5], ["Fe", "4e", 0.25, 0.25, 0], ["Fe", "4f", 0.25, 0.25, 0.5], ["Fe", "8n", 0, 0.2523, 0.2496], ["Fe", "8o", 0.2465, 0, 0.2546], ["Ge", "2b", 0.5, 0, 0]], "relaxed_in": "r²SCAN", "starting_structure": "a calculated one from the Alexandria database"}, "ground_state": {"method": "r²SCAN", "program": "dft", "energy_above_hull_meV_per_atom": 15, "magnetic_order": "ferrimagnetic"}, "notes_on_the_results": {"notes": ["Spin–orbit coupling is added to the collinear state by second variation. In r²SCAN the spin moments within atomic spheres are V −1.74, Fe1 2.82, Fe2 2.69, Fe3 2.53, Fe4 2.80, Fe5 2.75, Fe6 2.68, Ge −0.07 μB. The magnetic atoms are taken to be those of V, Fe1, Fe2, Fe3, Fe4, Fe5 and Fe6.", "The easiest direction is c. Spins along a cost 0.0205 meV per magnetic atom more, and along b, the hardest, 0.0276. The barrier between the first two is K = 0.259 MJ/m³, to within about 0.035 from the k-points and how they are summed.", "In meV per magnetic atom, the energy along a less that along c is made of +0.0304 from spin–orbit coupling in second variation with smearing, +0.0055 from removing the smearing and −0.0154 from the dipolar fields between the atoms (without a sample's shape). Half the change in each element's spin–orbit energy is V −0.0009, Fe +0.0273, Ge +0.0035. That splits what two elements cause together equally between them, and would add up to the first part if second order were exact.", "Orbital moments are means over a site's atoms, projected on orthogonalised (Löwdin) atomic orbitals, in second variation, and positive where parallel to the atom's spin.", "The dipolar part is summed over the spin density of the run without spin–orbit coupling. It leaves out each atom's field on itself, taking an atom to be all the points that lie nearest to it. With touching spheres as the atoms, it would be −0.0150 meV per magnetic atom, in place of −0.0154.", "In its projected form, r²SCAN sees the spin density only along the direction that is being tested, so a tilt of the spins away from that direction has no exchange field. Symmetry lets the spins cant when they lie along some of these directions. The projected form leaves out the energy of that canting, which can exceed the whole anisotropy, and reverse its sign.", "The finest k-mesh has 2,048 points. The directions' energies are summed on it by tetrahedra, which have no smearing but converge more slowly with the k-mesh. The density, the spin and orbital moments and the elements' shares have a Gaussian smearing of 0.1 eV. The PAW data and the cutoff, of 561 eV, are the defaults of the DFT code."]}, "run_times": {"this_property": ["r²SCAN single point (16 atoms, 256 k-points, spin-polarised): 37 s on 8 vCPUs (Intel Xeon).", "NumPy and SciPy, dipolar sum over the spin density: 7 s on 8 vCPUs (Intel Xeon).", "r²SCAN single point with force-theorem magnetic anisotropy, continued from the converged state (16 atoms, 256 k-points, 2,048-point k-mesh for the non-self-consistent bands, spin-polarised): 7.5 min on 8 vCPUs (Intel Xeon).", "Together these used 66 vCPU-minutes."]}}